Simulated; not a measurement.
{"material": "amorphous Ti₅₃Si₃₂Cu₁₅", "nominal_atomic_percent": {"Cu": 15.0, "Si": 32.0, "Ti": 53.0}, "how_its_cells_were_made": "The learned potential PET-MAD-S 1.6 cooled 6 melts of about 100 atoms (starting temperature 2000 to 2300 K) at 22 to 25 K/ps, with its pressure corrected to DFT's, to 45% of their starting temperature, and then to 300 K in a few ps. VASP, in r²SCAN at one k-point, without spin, then relaxed each glass's atoms and volume at 0 K. So fast a quench leaves more disorder than a real glass has, and the composition may really crystallise or unmix.", "cell": "Number 6 of 6. One cell's values scatter about the glass's.", "atoms_in_the_cell": {"Cu": 16, "Si": 32, "Ti": 54}, "structure": {"method": "A learned potential's quench, relaxed in r²SCAN by VASP.", "cubic_cell_side_angstrom": 11.535, "positions_angstrom": {"Cu": [[1.68, 5.73, 10.46], [9.02, 0.88, 9.79], [9.84, 4.74, 7.02], [10.96, 5.07, 4.75], [2.65, 3.43, 10.63], [4.01, 5.53, 10.2], [8.0, 1.09, 7.3], [8.45, 6.99, 0.06], [0.01, 9.49, 5.14], [1.66, 6.08, 5.76], [7.99, 3.19, 8.61], [6.63, 10.94, 6.09], [10.56, 3.03, 10.23], [8.12, 7.29, 2.53], [5.9, 6.62, 2.89], [4.63, 8.74, 4.14]], "Si": [[0.14, 4.97, 8.75], [11.1, 1.69, 5.12], [6.83, 4.37, 10.5], [4.53, 7.74, 9.36], [4.65, 2.3, 4.82], [2.23, 11.23, 2.65], [5.31, 11.34, 7.94], [9.51, 7.99, 8.57], [3.06, 2.21, 6.66], [1.12, 6.85, 1.01], [7.51, 4.75, 6.72], [0.02, 7.27, 4.33], [10.95, 1.61, 0.87], [10.15, 11.38, 8.01], [9.49, 8.7, 6.0], [2.6, 3.31, 1.96], [6.65, 2.64, 2.2], [1.12, 2.58, 8.8], [3.81, 6.6, 6.94], [5.71, 10.65, 3.29], [4.43, 7.98, 1.79], [9.67, 4.97, 0.02], [8.12, 10.86, 3.12], [9.87, 8.58, 0.89], [4.44, 0.82, 11.43], [3.58, 6.63, 3.92], [9.23, 4.3, 3.26], [2.63, 10.81, 10.76], [0.94, 9.25, 9.98], [1.82, 10.76, 4.88], [4.84, 3.43, 9.29], [7.56, 10.66, 10.6]], "Ti": [[3.6, 4.47, 5.47], [11.08, 6.82, 6.95], [5.14, 10.14, 10.22], [3.42, 1.24, 9.06], [1.03, 0.5, 6.96], [9.94, 9.8, 10.21], [4.1, 11.38, 5.6], [2.82, 4.45, 8.11], [0.32, 0.38, 9.93], [4.69, 4.29, 3.01], [7.44, 4.95, 1.54], [5.82, 5.68, 8.31], [9.03, 1.73, 2.91], [5.78, 6.71, 0.02], [0.59, 10.01, 0.86], [1.95, 8.55, 2.94], [2.89, 8.19, 11.26], [2.11, 1.82, 4.25], [6.86, 1.16, 4.43], [10.33, 2.31, 7.73], [4.96, 3.26, 0.37], [9.87, 9.08, 3.31], [11.5, 3.1, 3.01], [1.53, 5.27, 3.21], [0.86, 3.6, 6.27], [7.89, 10.09, 8.02], [8.93, 2.98, 5.48], [6.39, 1.41, 9.77], [10.49, 6.33, 2.1], [3.39, 5.7, 1.18], [8.8, 5.59, 9.16], [11.03, 7.11, 10.46], [2.92, 9.97, 8.32], [8.44, 2.65, 0.15], [7.14, 8.09, 9.63], [1.97, 1.27, 0.74], [5.75, 2.47, 7.06], [9.36, 11.16, 0.89], [4.35, 1.29, 2.52], [2.42, 8.53, 5.86], [5.82, 6.43, 5.42], [7.64, 7.3, 7.1], [1.91, 7.31, 8.42], [7.27, 8.92, 4.75], [7.08, 9.17, 1.26], [5.25, 8.77, 7.12], [0.56, 4.2, 0.6], [9.38, 11.29, 5.43], [11.36, 11.52, 3.24], [4.04, 10.33, 1.35], [6.61, 0.38, 1.15], [6.8, 3.91, 4.42], [8.78, 6.39, 4.78], [0.02, 9.37, 7.71]]}}, "density": {"method": "The volume that VASP's r²SCAN gave after the learned potential's quench.", "known_error": "Against 31 measured amorphous metals it was 3% high on average, and its root-mean-square error in a change was 9%.", "g_per_cm3": 4.87}, "resistivity": {"method": "Calculated by the Kubo–Greenwood formula, in r²SCAN without spin, by our plane-wave PAW DFT code, at 500 eV on a shifted 3×3×3 mesh. The formula's delta function is broadened to a half-width of 0.1 eV at 1/e of its height. The conductivity is averaged over the axes. The structure is VASP's relaxed one, with no thermal motion, so the temperature enters only by the Fermi function. Spin–orbit coupling, localisation beyond the cell, and a real sample's impurities, voids and surfaces are left out.", "known_error": "It narrowly missed our bar on 93 measured amorphous metals with under 40% of Mn, Fe and Co. It was about 10% low on average, and the root-mean-square error of the logarithm was 26% (32% among films), against 53% for one constant. By a split made afterwards, the 71 that are based on transition metals give 21% against 28%, with 83% of clearly different pairs in the right order, where our bar is 85%. All ten that measure over 300 µΩ cm came out at 0.4 to 0.7 of that. Only one of the 93 held nitrogen, and none was a boride or phosphide of an early transition metal.", "cautions": ["Some of these results are doubtful; see the notes after them."], "at_300_k_microohm_cm": 223.0, "at_other_broadenings_microohm_cm": {"0.05 eV": 252.0, "0.2 eV": 206.0, "0.4 eV": 197.0}, "notes_on_the_results": {"cautions": ["In this cell, the program found no broadening at which the conductivity is level at 300 K.", "The ten checked alloys that were calculated at over 200 µΩ cm came out at 0.5 to 1.4 of their measured values, and mostly too low."]}}, "density_of_states": {"method": "Our sums over the same levels, in r²SCAN without spin, by our plane-wave PAW DFT code, each broadened by exp(−x²/s²) with s = 0.15 eV, and counting both spins.", "known_error": "It wasn't checked against measurements. A measured Sommerfeld coefficient is larger than the bare one, by the electrons' coupling to vibrations and spins.", "at_the_fermi_level_per_ev_and_atom": 0.72}, "run_times": ["r²SCAN ground state and Kubo–Greenwood sums in our DFT code (102 atoms): 193 s on 16 vCPUs (AMD EPYC)."]}